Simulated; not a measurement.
{"formula": "Mg2HgCdS4", "space_group": "I-42m", "property": "electronic permittivity and Born charges", "method": {"name": "HSE06 perturbation theory, with the ions held, on the structure from r²SCAN", "program": "dft", "known_error": "In our tests of HSE06 on 19 crystals without moments, the electronic permittivity was typically 2% from the measured one, and at worst 35% too low."}, "notes": ["The indices and the reflectance, at normal incidence, hold well below the gap and above the vibrations, and the polarisability is by Clausius and Mossotti's relation. A single permittivity is a mean over directions, and the single index and the reflectance follow from the mean electronic permittivity. The principal indices are listed lowest first, and the birefringence is their spread.", "Tensors have x along a and y in the plane of a and b, and a Born tensor is that of the atom at its site's listed position, with a row for each direction of the field.", "The structure's stability wasn't tested in HSE06.", "The values leave out spin–orbit coupling.", "The remaining notes are on the crystal's structure and ground state.", "The gap in r²SCAN is typically 20 to 30% too narrow, by our tests."], "structure": {"cell": {"a": 5.799, "c": 11.475}, "sites": [["Mg", "4d", 0, 0.5, 0.25], ["Hg", "2a", 0, 0, 0], ["Cd", "2b", 0, 0, 0.5], ["S", "8i", 0.2479, 0.2479, 0.3673]], "relaxed_in": "r²SCAN", "starting_structure": "a calculated one from the Alexandria database"}, "values": {"electronic_permittivity": 4.8, "refractive_index": 2.19, "principal_refractive_indices": [2.175, 2.2, 2.2], "birefringence": 0.024, "reflectance_below_the_gap": 0.139, "electronic_polarisability_Å3_per_formula_unit": 25.7, "electronic_permittivity_tensor": [[4.84, 0, 0], [0, 4.84, 0], [0, 0, 4.73]], "born_charges_e": [{"site": "Mg", "mean": 1.94, "tensor": [[1.86, -0.17, 0], [0.17, 1.86, 0], [0, 0, 2.1]]}, {"site": "Hg", "mean": 2.43, "tensor": [[2.49, 0, 0], [0, 2.49, 0], [0, 0, 2.31]]}, {"site": "Cd", "mean": 2.17, "tensor": [[2.29, 0, 0], [0, 2.29, 0], [0, 0, 1.92]]}, {"site": "S", "mean": -2.12, "tensor": [[-2.12, -0.21, -0.07], [-0.21, -2.12, -0.07], [-0.04, -0.04, -2.11]]}]}, "ground_state": {"method": "r²SCAN", "program": "dft", "energy_above_hull_meV_per_atom": 27, "magnetic_order": "none"}, "run_times": {"this_property": ["HSE06 single point (8 atoms, 3×3×3 k-mesh): 11 s on 16 vCPUs (AMD EPYC).", "HSE06 DFPT permittivity and Born charges with their ground state (8 atoms, 3×3×3 k-mesh, 4×4×4 k-mesh for the field's response in a reduced basis, 2×2×2 k-mesh for the exact exchange in that response): 13 min on 16 vCPUs (Intel Xeon).", "Together these used 3.6 vCPU-hours."]}}